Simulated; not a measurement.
{"formula": "GeO2", "space_group": "P3_121", "property": "a dopant's or impurity's charge states, levels and formation energy", "of": {"defect": "interstitial Li"}, "series": ["Guests between the atoms in GeO2 (P3_121)", "Li between the atoms in different crystals"], "results": {"r²SCAN": {"method": {"name": "r²SCAN supercell at one k-point, searched from several starting structures in PBEsol, corrected for its size, and set against HSE06's band edges, with the energies of the states that are stable or nearly so from a larger supercell of 162 atoms", "program": "VASP 6.6.1 for the supercells and the alignment of the band edges, and our DFT code for the host's permittivities, gap in HSE06 and competing phases, with our own scripts for the search, the relaxations and the size correction", "known_error": "As it's run here, against 10 measured levels of interstitials (all in Si or Ge), this method was 0.08 eV off on average, or 7% of the gap (18% at worst), where guessing mid-gap is 27% off. Any that it didn't find in the gap (2) count as at its edge. That passed our mark. The tests of the method as it's run here weren't blind: the calculation, and our rules for which values count, were refined after results on those cases had been seen, though nothing was fitted to them. Formation energies were checked only for 8 interstitial 3d metals in Si, and were 0.43 eV (16%) from measured ones on average, and mostly too low.", "formation_energies": "They are VASP's, all raised by 0.02 eV, which is our DFT code's difference from it on single points at a charge of +1, each with its own elements. That is because VASP's PAW files here are lighter. At a charge of 0 the shifted energy still lies about 0.14 eV below our DFT code's."}, "values": {"host_band_gap_in_HSE06_eV": 5.49, "stable_charges": [1, 0], "further_charges_may_be_stable": true, "transition_levels": [{"charges": "+1/0", "above_valence_band_eV": null, "below_conduction_band_eV": null}], "formation_energy_with_fermi_level_at_valence_band_top_eV": {"+1": -3.49, "0": null}, "formation_energy_with_fermi_level_in_mid_gap_eV": -0.75, "growth_for_these_energies": {"favours_the_defect": "most", "chemical_potentials_from_elements_at_0_K_eV": {"Li": -2.57}, "in_equilibrium_with": ["elemental Ge", "solid Li₄Ge₅O₁₂ from the Materials Project"]}, "unpaired_electrons": {"+1": 0, "0": 1}}, "bader_charges": {"method": "Bader's partition of r²SCAN's density in our DFT code, on VASP's structures and spins, in units of e. They are usually much smaller than formal charges.", "by_the_cell's_charge": {"+1": {"guest": 0.9, "nearest_neighbours": [{"element": "O", "count": 4, "mean_charge": -1.31, "in_the_perfect_crystal": -1.27}]}}}, "second_code": {"method": "Our DFT code repeated the stable states in r²SCAN as single points on VASP's structures and spins, with its own PAW files and its own energies of the elements. It then searched each for a lower electronic state, with the spin free and the atoms held. The structures, the band edges, any change in a larger supercell and any hydrogen-like estimate are taken from the first calculation, so those aren't checked. For a localised carrier only the closed shell at its structure was repeated, since its energy is taken from that.", "formation_energy_from_the_elements_in_mid_gap": {"VASP_eV": -3.33, "dft_eV": -3.31, "difference_as_percent": 0.6}, "search_by_charge": {"+1": "It found no state more than 0.05 eV lower."}}}, "HSE06": {"method": {"name": "HSE06 supercell at one k-point, with the atoms relaxed from where r²SCAN left them after a search in PBEsol, and corrected for its size, with r²SCAN's changes of energy in a larger supercell of 162 atoms", "program": "Our DFT code, after the semilocal runs in VASP 6.6.1, with our own scripts for the search, the relaxations and the size correction", "known_error": "As it's run here, against 9 measured levels of interstitials (all in Si or Ge), this method was 0.13 eV off on average, or 12% of the gap (28% at worst), where guessing mid-gap is 26% off. Any that it didn't find in the gap (2) count as at its edge. That missed our pass mark, since it lacked over a fifth of the levels. It gave no value for 1 more. The tests of the method as it's run here weren't blind: the calculation, and our rules for which values count, were refined after results on those cases had been seen, though nothing was fitted to them."}, "values": {"host_band_gap_eV": 5.59, "stable_charges": [1, 0], "further_charges_may_be_stable": true, "transition_levels": [{"charges": "+1/0", "rests_on": "a hydrogen-like model with r²SCAN's band mass", "above_valence_band_eV": 5.43, "below_conduction_band_eV": 0.16, "kind": "shallow donor"}]}}, "DD-RSH-CAM": {"method": {"name": "DD-RSH-CAM supercell at one k-point, with the atoms relaxed from where r²SCAN left them after a search in PBEsol, and corrected for its size, with r²SCAN's changes of energy in a larger supercell of 162 atoms", "program": "Our DFT code, after the semilocal runs in VASP 6.6.1, with our own scripts for the search, the relaxations and the size correction", "known_error": "As it's run here, against 9 measured levels of interstitials (all in Si or Ge), this method was 0.23 eV off on average, or 20% of the gap (54% at worst), and mostly too high, where guessing mid-gap is 26% off. Any that it didn't find in the gap (2) count as at its edge. That missed our pass mark, since it lacked over a fifth of the levels. It gave no value for 1 more. The tests of the method as it's run here weren't blind: the calculation, and our rules for which values count, were refined after results on those cases had been seen, though nothing was fitted to them."}, "values": {"host_band_gap_eV": 8.38, "stable_charges": [1, 0], "further_charges_may_be_stable": true, "transition_levels": [{"charges": "+1/0", "above_valence_band_eV": 8.09, "below_conduction_band_eV": 0.28}], "capture_of_a_carrier": {"charge_before": 0, "captures": "hole", "zero_phonon_line_eV": 8.09, "relaxation_energy_eV": 2.33, "mean_phonon_energy_meV": 63, "huang_rhys_factor": 36.9, "classical_barrier_to_nonradiative_capture_eV": 3.55, "emission_peak_if_radiative_eV": 5.76, "emission_width_at_300_K_eV": 0.99}}}}, "agreement": "The functionals r²SCAN, HSE06 and DD-RSH-CAM agree that this defect can turn positive (a donor level), and that it is stable at a charge of +1 and 0. A level counts here however deep it is, and needn't dope the crystal. Further charges may be stable in each. The one level that can be compared is (+1/0): HSE06 and DD-RSH-CAM put it 97% and 97% of the way up their gaps, and differ by under 1% of the gap. In HSE06 it is taken as shallow, with a hydrogen-like model's depth. Levels that aren't settled in r²SCAN are left out of this comparison, and may differ more. These results aren't independent: the hybrids start from r²SCAN's structures and spins, or from each other's, and try no other charge, and r²SCAN takes HSE06's band edges.", "formation_energy_from_the_elements_in_mid_gap": {"about": "The guest comes from its element at 0 K, and any atom that it replaces returns to its own, so no compound limits their chemical potentials. The Fermi level is in the middle of HSE06's gap, and each method has its own lowest charge there. The elements have r²SCAN's structures and magnetic orders in each method, but for weak moments and moves worth under 0.05 eV, and any change that r²SCAN found in a larger supercell is added in each. Unless it's noted otherwise, the r²SCAN and rev-vdW-DF2 values are VASP's, shifted by our DFT code's difference from it on single points in r²SCAN. The HSE06 value comes from the same code and supercells as its levels, with no dispersion forces. The rev-vdW-DF2 value comes from single points in VASP on r²SCAN's structures and spins, at each charge within 0.5 eV of the lowest in r²SCAN. HSE06's and rev-vdW-DF2's formation energies haven't been checked against measurements.", "r²SCAN": {"program": "VASP, shifted towards our DFT code", "charge": 1, "energy_eV": -3.31}, "HSE06": {"program": "our DFT code", "charge": 1, "energy_eV": -3.18, "by_charge_with_fermi_level_at_valence_band_top_eV": {"+1": -5.98}}, "rev-vdW-DF2": {"program": "VASP, shifted towards our DFT code", "charge": 1, "energy_eV": -3.33}, "agreement": {"on_the_sign": "they agree", "spread_eV": 0.15, "spread_as_percent_of_the_mean_size": 5}}, "explaining_quantities": {"about": "These are for the first supercell, and the charges that came out stable, except those whose energy is only an estimate. Each functional relaxes from the last one's structure, and stops once it's predicted to gain under 8 meV more (16 in r²SCAN, after its first step), so distances may be a few hundredths of an Å off its own minimum, or still the last one's. One k-point can split bonds that should be equal, by as much as 6% for a soft centre in a narrow gap, and so a splitting of that size doesn't show a real distortion. A guest's move off its site may be false too. Orbitals are Kohn–Sham ones at the supercell's one k-point, which misses the band edges, and count from that functional's own valence-band top with no correction for the cell's charge, so they aren't transition levels. The nearest atoms needn't all be bonded.", "host_band_edges_on_r²SCAN's_structure_with_the_mean_potentials_aligned": {"r²SCAN": {"valence_band_top_eV": 0.0, "conduction_band_bottom_eV": 4.24}, "HSE06": {"valence_band_top_eV": -0.88, "conduction_band_bottom_eV": 4.61}}, "host_static_permittivity_in_r²SCAN_principal_values": [5.9, 5.9, 6.0], "r²SCAN": {"moments_and_shares": "within VASP's atomic spheres", "by_charge": {"+1": {"no_atom_moved_in_this_functional": true, "nearest_atoms_Å": {"O": [1.95, 1.97, 1.97, 1.99]}, "largest_move_of_a_host_atom_Å": 0.23, "the_cell's_moment_μB": 0, "highest_filled_orbital": {"eV": 0.0, "percent_on_the_guest": 0}, "lowest_empty_orbital": {"eV": 4.43, "percent_on_the_guest": 0}}, "0": {"is_settled": false, "nearest_atoms_Å": {"O": [1.88, 1.95, 1.99, 2.08]}, "largest_move_of_a_host_atom_Å": 0.45, "percent_of_the_trapped_carrier_on_the_guest": 0}}}, "HSE06": {"moments_and_shares": "Hirshfeld's and Voronoi's, in our DFT code", "by_charge": {"+1": {"nearest_atoms_Å": {"O": [1.96, 1.97, 1.98, 1.98]}, "largest_move_of_a_host_atom_Å": 0.2, "the_cell's_moment_μB": 0, "highest_filled_orbital": {"eV": -0.05, "percent_on_the_guest": 0}, "lowest_empty_orbital": {"eV": 5.99, "percent_on_the_guest": 1}}}}, "DD-RSH-CAM": {"moments_and_shares": "Hirshfeld's and Voronoi's, in our DFT code", "by_charge": {"+1": {"nearest_atoms_Å": {"O": [1.95, 1.96, 1.96, 1.98]}, "largest_move_of_a_host_atom_Å": 0.19, "the_cell's_moment_μB": 0, "highest_filled_orbital": {"eV": -0.06, "percent_on_the_guest": 0}, "lowest_empty_orbital": {"eV": 8.81, "percent_on_the_guest": 1}}, "0": {"nearest_atoms_Å": {"O": [1.83, 1.94, 2.0, 2.07]}, "largest_move_of_a_host_atom_Å": 0.48, "the_cell's_moment_μB": 1, "moment_on_the_guest_μB": 0.01, "highest_filled_orbital": {"eV": 5.45, "percent_on_the_guest": 1}, "lowest_empty_orbital": {"eV": 8.72, "percent_on_the_guest": 1}}}}}, "structure": {"host": {"relaxed_in": "r²SCAN", "relaxed_by": "our DFT code", "cell": {"a": 4.988, "c": 5.674}, "sites": [["Ge", "3a", 0.4511, 0, "1/3"], ["O", "6c", 0.093, 0.6968, 0.4232]], "starting_structure": "a measured one from the Crystallography Open Database"}, "defect_in_r²SCAN": {"supercell_vectors_Å": [[-4.988, -8.639, 0.0], [-9.975, 0.0, 0.0], [0.0, 0.0, -11.349]], "the_16_nearest_atoms_from_the_guest_by_charge_Å": {"+1": [["O", 0.33, -1.86, -0.48], ["O", 0.37, 1.49, -1.23], ["O", -1.77, -0.64, 0.57], ["O", 1.08, 1.05, 1.3], ["Ge", -1.32, -2.29, 0.05], ["Ge", 1.33, 2.32, 0.05], ["Ge", -1.25, 1.84, -1.91], ["Ge", 2.19, -0.17, 1.98], ["O", -1.83, 0.23, -2.32], ["O", 1.1, -1.49, 2.4], ["O", 3.17, -0.52, 0.56], ["O", -2.04, 2.5, -0.47], ["Ge", 1.26, -2.55, -1.86], ["Ge", -2.83, -0.18, 1.94], ["O", 1.05, -1.46, -3.23], ["O", -1.8, 0.19, 3.32]], "0, not settled": [["O", 0.59, 1.27, -1.26], ["O", -1.77, -0.69, 0.44], ["O", 0.34, -1.86, -0.62], ["O", 1.19, 1.08, 1.31], ["Ge", 1.46, 2.22, -0.07], ["Ge", -1.31, -2.32, -0.12], ["O", 1.17, -1.5, 2.28], ["Ge", 2.28, -0.18, 1.91], ["O", -1.74, 0.28, -2.46], ["Ge", -1.0, 1.92, -2.16], ["O", -1.86, 2.41, -0.61], ["O", 3.25, -0.54, 0.47], ["Ge", -2.82, -0.21, 1.8], ["Ge", 1.28, -2.5, -2.0], ["O", -1.77, 0.16, 3.17], ["O", -1.28, 2.73, 2.22]]}}}, "notes": {"on all the methods": ["Charges from +1 to −1 were calculated, in a supercell of 72 atoms whose images lie 10.0 Å apart. There, at one mean-value k-point, away from Γ, VASP relaxed 26 defect structures with PBEsol, and then, with r²SCAN, the best at each charge that the defect held. A relaxation stops, often at its first step in the second functional, once it is predicted to gain under 4 meV more in the first or 8 meV in the second (16 after its first step), and that gain is counted. One that runs out of steps may have up to 50 meV left. The size correction (after Kumagai and Oba) uses a static permittivity of 5.9 to 6.0 by axis. Of the structures in PBEsol, 12 began from random places, at a charge of +1. Where PBEsol left other forms near the best there, the lowest few were relaxed in r²SCAN too. That stage found no clearly lower state that is counted.", "Only its likeliest places and some random ones were calculated, so a lower one may have been missed.", "A guest that takes a host atom's site, and leaves that atom between the others, can count as this defect too, but the search often misses such forms. The values aren't compared with those of the two as separate defects, which may cost less.", "Only the nearest neighbours are listed, so longer bonds may be left out.", "Every value leaves out spin–orbit coupling, which in r²SCAN hardly changes the host's gap.", "The host was relaxed with its symmetry kept. On a coarser k-mesh that both codes took, VASP's gap with the supercell's PAW files differs from our DFT code's in HSE06 by −0.032 eV (−0.6%), and in DD-RSH-CAM by −0.039 eV (−0.5%).", "DD-RSH-CAM's share of exact exchange comes from the electronic permittivity in r²SCAN, and wasn't made self-consistent. Fitted to the screening in the random-phase approximation on r²SCAN's bands, its inverse range is 1.37 Å⁻¹.", "The search can still miss a lower structure. In 91 settled defects of a random sample, twelve further random starting structures at each charge that they held lowered the least energy at some Fermi level by over 0.1 eV in 11, in r²SCAN's first supercell. The median of those falls was 0.4 eV (17% of the gap), and the largest 1.9 eV. Counting unstable charges too, 27 of 424 states fell by over 0.1 eV. This record's values include no such further random structures.", "To scale any error here, 0.1 eV is 1.8% of this crystal's gap in HSE06. The tests and other runs of ours that the methods' notes cite mostly used earlier builds of the programs."], "on r²SCAN": ["Aligned by the mean electrostatic potential, HSE06's valence-band top lies 0.88 eV below r²SCAN's, and its conduction-band bottom 0.37 eV above r²SCAN's, whose gap is 4.24 eV with the supercell's settings. Unless it is said below, a deep level stays put while those edges move, so its depth changes by that edge's shift.", "With r²SCAN, VASP also relaxed the states that are stable or nearly so in a larger supercell, of 162 atoms whose images lie 14.3 Å apart, and corrected them likewise. That changed their energies by −0.01 eV at +1 and +0.03 eV at 0 with the electron trapped. The results include those changes, while the structures and the relaxation that follows a capture are the first cell's. Any other charge takes the change of the nearest one that was repeated without a trapped carrier. Counting from the valence-band top, the first cell alone gave (+1/0) at 5.19 eV. Not all of that is settled.", "It isn't known whether the defect can turn negative.", "At a charge of +1, it has 4 O at 1.95 to 1.99 Å. At a charge of 0 the defect has the localised electron. 35% of its orbital is on one Ge, with 36% in all on two O nearby. The Ge's 4 bonds to O, of 1.75 to 1.79 Å, lengthen by between 0.07 and 0.17 Å. At one O, the angle between its two bonds closes from 127° to 106°.", "From its element at 0 K, whatever else that would form, it costs 2.57 eV less.", "The following capture's numbers are only for information, and aren't settled, since the energy of one of its two charges isn't. At a charge of 0 the defect can capture a hole from the valence-band top, which frees 5.22 eV. The atoms then move, by 4.8 amu^½ Å in mass-weighted distance, and give 1.74 eV to phonons, so the emission peaks at 3.48 eV. Of that relaxation, 0.29 eV is the correction for the cell's size, mostly for the ions' polarisation beyond it. The motion and its forces are only those within the cell. By the forces that set off that motion, the phonons' mean energy is 62 meV, and so the Huang–Rhys factor is 28. That makes the band 0.77 eV wide at half its height in the cold, and 0.85 eV at 300 K. The two states' parabolas cross 1.7 eV up, which is the classical barrier to capture without light. Any error in HSE06's gap passes into these energies.", "At a charge of 0 the electron is loosely trapped. In our tests such ones came out up to 1.1 eV deeper than in HSE06, so that charge's energy and levels aren't settled.", "These numbers aren't settled, and are only for information. With the Fermi level at the valence-band top, the formation energy came out at 1.73 eV at a charge of 0. A localised carrier's energy is from an orbital of the distorted cell without it, and moves with its band edge from r²SCAN to HSE06. Counted from the valence-band top, the runs put the level (+1/0) at 5.22 eV.", "O₂ is taken as no richer than at 1000 K and 1 bar, and all else is at 0 K. With the Fermi level less than 3.49 eV above the valence-band top its energy is below zero, so it would form until it had pushed the Fermi level back.", "HSE06 often makes so wide a gap too narrow, by a few tenths of an eV or, in the widest, by over 2 eV, so levels may lie further from one edge or both than is given, and one just inside the true gap may be missed. The edges' error also passes into the formation energies of charged states, and of those with a shallow or localised carrier.", "The chemical potentials rest on energies at 0 K in r²SCAN, by our DFT code, of the elements, the host and any competing phases, each relaxed within its symmetry and searched for lower magnetic states in small cells. Those phases were picked from lists of known and predicted crystals by earlier calculations and learned potentials' estimates, so one may have been missed. Unmeasured cells that seem to be only the host with a little of the guest weren't counted.", "By these energies, which may misrank them, this crystal lies at least 57 meV per atom above another form of its formula. Competing phases that are at least four fifths that formula were raised by as much for that part of their atoms, or that difference would count many times over."], "on HSE06": ["Our DFT code then relaxed the perfect cell and two of the defect's structures in HSE06, on the same lattice. The perfect cell's atoms moved by up to 0.06 Å, which gained 0.86 eV, and the defect's structures were given the same moves beforehand. The valence-band top and the gap of 5.58 eV are HSE06's by our DFT code for the crystal's own cell, whose atoms were relaxed likewise, but on a k-mesh and with its symmetry kept. That widened the gap by 0.10 eV.", "At each structure's end our DFT code searched for a lower electronic state, with the net spin free. The atoms were held in that search, so it can miss a state that is lower only once they have moved. For the states that count it found none more than 0.03 eV lower.", "With r²SCAN, VASP also relaxed the states that are stable or nearly so in a larger supercell, of 162 atoms whose images lie 14.3 Å apart, and corrected them likewise. That changed their energies by −0.01 eV at +1 and +0.03 eV at 0. HSE06 wasn't run in that cell, and its energies at those charges are given the same changes. Any other charge takes the change of the nearest one that was repeated without a trapped carrier. Where its own electron is spread and not trapped, that state takes the change of the one without it.", "As the Fermi level rises through the gap, the defect's charge goes from +1 to 0. (+1/0) is shallow: no deeper state of its electron was found, and a hydrogen-like model with a calculated band mass of 0.41 free-electron masses binds it by roughly 0.16 eV. No negative state was found to be stable in the gap (but no starting structure put a second electron into the first one's distortion).", "Counting from the valence-band top, the study from r²SCAN's energies, in HSE06's gap of 5.49 eV on r²SCAN's structure, has (+1/0) at 5.22 eV. That study's energy at a charge of 0 isn't plain r²SCAN's, whose self-interaction tends to spread a carrier. The trapped electron's energy is taken from its orbital, as calculated in the same structure without that carrier. Not all of that study's levels are settled.", "At a charge of +1, it has 4 O at 1.97 Å.", "The defect's own relaxation in HSE06 gained 0.03 eV at +1 and 0.03 eV at 0.", "A shallow level's depth isn't the hybrid's own, since the model takes the mass and permittivity that the study in r²SCAN used. HSE06 often makes so wide a gap too narrow, by a few tenths of an eV or, in the widest, by over 2 eV, so levels may lie further from one edge or both than is given, and one just inside the true gap may be missed."], "on DD-RSH-CAM": ["Our DFT code then relaxed the perfect cell and two of the defect's structures in DD-RSH-CAM, on the same lattice. The perfect cell's atoms moved by up to 0.12 Å, which gained 3.44 eV, and the defect's structures were given the same moves beforehand. The valence-band top and the gap of 8.38 eV are DD-RSH-CAM's by our DFT code for the crystal's own cell, whose atoms were relaxed likewise, but on a k-mesh and with its symmetry kept. That widened the gap by 0.43 eV. DD-RSH-CAM's share of exact exchange falls from 100% at short range to 34% at long range, which is the inverse of the crystal's electronic permittivity, and is half way between at 0.3 Å.", "At each structure's end our DFT code searched for a lower electronic state, with the net spin free. The atoms were held in that search, so it can miss a state that is lower only once they have moved. For the states that count it found none more than 0.03 eV lower.", "With r²SCAN, VASP also relaxed the states that are stable or nearly so in a larger supercell, of 162 atoms whose images lie 14.3 Å apart, and corrected them likewise. That changed their energies by −0.01 eV at +1 and +0.03 eV at 0. DD-RSH-CAM wasn't run in that cell, and its energies at those charges are given the same changes. Any other charge takes the change of the nearest one that was repeated without a trapped carrier. Where its own electron is spread and not trapped, that state takes the change of the one without it.", "As the Fermi level rises through the gap, the defect's charge goes from +1 to 0. (+1/0) lies 8.09 eV above the valence-band top and 0.28 eV below the conduction-band bottom. No negative state was found to be stable in the gap (but no starting structure put a second electron into the first one's distortion).", "Counting from the valence-band top, the study from r²SCAN's energies, in HSE06's gap of 5.5 eV, has (+1/0) at 5.22 eV. That puts (+1/0) 0.26 eV below HSE06's conduction-band bottom. That study's energy at a charge of 0 isn't plain r²SCAN's, whose self-interaction tends to spread a carrier. The trapped electron's energy is taken from its orbital, as calculated in the same structure without that carrier. Not all of that study's levels are settled.", "At a charge of +1, it has 4 O at 1.95 to 1.98 Å. At a charge of 0, with one unpaired electron and 61% of the atoms' spin on one Ge and one O, it has 4 O at 1.83 to 2.07 Å.", "The defect's own relaxation in DD-RSH-CAM gained 0.07 eV at +1 and 0.11 eV at 0.", "At a charge of 0 the defect can capture a hole from the valence-band top, which frees 8.09 eV. The atoms then move, by 5.1 amu^½ Å in mass-weighted distance, and give 2.33 eV to phonons, so the emission peaks at 5.76 eV. Of that relaxation, 0.23 eV is the correction for the cell's size, mostly for the ions' polarisation beyond it. The motion and its forces are only those within the cell. By the forces that set off that motion, the phonons' mean energy is 63 meV, and so the Huang–Rhys factor is 37. That makes the band 0.90 eV wide at half its height in the cold, and 0.99 eV at 300 K. The two states' parabolas cross 3.6 eV up, which is the classical barrier to capture without light. Any error in DD-RSH-CAM's gap passes into these energies. Stiff modes rule the phonons' mean energy, so the Huang–Rhys factor is a lower bound. This hybrid's light, as it's calculated here, wasn't checked against measurement.", "In our tests on oxides of Zn, Cd or main-group metals, DD-RSH-CAM's gap was usually wider than the measured one, in nine of them by 0.7 eV on average. So this gap may be too wide, and levels may lie nearer one edge or both than is given."]}, "run_times": ["HSE06 single point, with a search for lower states, in our DFT code (72 atoms): 577 s on 8 vCPUs (Intel Xeon).", "HSE06 relaxation, with a search for lower states, in our DFT code, 3 runs (72 to 73 atoms): 242 to 822 s each on 8 vCPUs (AMD EPYC, Intel Xeon).", "HSE06 band edges of the host in our DFT code (9 atoms): 13 s on 16 vCPUs (AMD EPYC).", "HSE06 relaxation of the host's own cell in our DFT code (9 atoms): 27 s on 8 vCPUs (AMD EPYC).", "HSE06 band edges of the host in our DFT code (9 atoms): 71 s on 8 vCPUs (Intel Xeon).", "DD-RSH-CAM single point, with a search for lower states, in our DFT code, 2 runs (72 to 73 atoms): 442 to 1,303 s each on 8 vCPUs (Intel Xeon).", "DD-RSH-CAM relaxation, with a search for lower states, in our DFT code, 3 runs (72 to 73 atoms): 369 to 1,588 s each on 8 vCPUs (AMD EPYC, Intel Xeon).", "DD-RSH-CAM band edges of the host in our DFT code (9 atoms): 24 s on 16 vCPUs (AMD EPYC).", "DD-RSH-CAM relaxation of the host's own cell in our DFT code (9 atoms): 123 s on 8 vCPUs (Intel Xeon).", "DD-RSH-CAM band edges of the host in our DFT code (9 atoms): 52 s on 8 vCPUs (Intel Xeon).", "HSE06 single point of a reference in our DFT code (1 atoms): 10 s on 8 vCPUs (AMD EPYC).", "r²SCAN single point, with a search for lower states, in our DFT code, 3 runs (72 to 73 atoms): 37 to 72 s each on 8 vCPUs (AMD EPYC, Intel Xeon).", "r²SCAN single point of a reference in our DFT code (1 atoms): 3 s on 8 vCPUs (AMD EPYC)."]}